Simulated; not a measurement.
{"formula": "Ag2GeO3", "space_group": "P2_12_12_1", "property": "point defect", "of": {"defect": "C on O's site", "site": ["O", "4a", 0.1945, 0.6436, 0.7107]}, "method": {"name": "HSE06 supercell at one k-point, with the atoms held where r²SCAN left them after a search in PBEsol, and corrected for its size", "program": "VASP 6.6.1, with our DFT code for the band gap and the permittivities, and pydefect 0.10.1 for the correction", "known_error": "Only two deep acceptors' levels were checked, which were 0.06 and 0.13 eV deeper than measured."}, "notes": ["Charges from +2 to −2 were calculated, in a supercell of 96 atoms whose images lie 11.6 Å apart. There, at one mean-value k-point, away from Γ, VASP relaxed 16 defect structures with PBEsol, and then, with r²SCAN, the best at each charge that the defect held. A relaxation stops, often at its first step in the second functional, once it is predicted to gain under 4 meV more in the first or 8 meV in the second, and that gain is counted. One that runs out of steps may have up to 50 meV left. The size correction (after Kumagai and Oba) uses a static permittivity of 9.2 to 9.7 by axis, from our DFT code's perturbation theory with r²SCAN. That functional gives this crystal a direct gap of only 0.51 eV, so the permittivity is a rough one, from a coarse k-mesh that avoids the points of high symmetry. Of three sites it is on the one that is lowest at a charge of −2, by 0.48 and 0.60 eV in PBEsol. Its other charges were started only there, and on another site its levels may differ.", "Each charge's spin was chosen in PBEsol, at a k-point that splits degenerate levels, so a higher one may be the true one. Only the nearest neighbours are listed, so longer bonds may be left out.", "The remaining notes are on the crystal's structure and ground state.", "r²SCAN puts Cu's and Ag's filled d levels too high, so such a compound's gap is typically 0.8 to 1.5 eV too narrow, and can close."], "caution": "Some of these results are doubtful; see the notes after them.", "structure": {"cell": {"a": 4.655, "b": 6.985, "c": 10.569}, "sites": [["Ag", "4a", 0.0174, 0.1039, 0.2729], ["Ag", "4a", 0.0905, 0.1292, 0.6245], ["Ge", "4a", 0.019, 0.6319, 0.5646], ["O", "4a", 0.1516, 0.9154, 0.959], ["O", "4a", 0.1945, 0.6436, 0.7107], ["O", "4a", 0.2279, 0.3282, 0.9404]], "relaxed_in": "r²SCAN", "starting_structure": "a calculated one from the Materials Project"}, "values": {"host_band_gap_eV": 1.31, "stable_charges": [2, 0, -1], "transition_levels": [{"charges": "+2/0", "above_valence_band_eV": 0.52, "below_conduction_band_eV": 0.79}, {"charges": "0/-1", "above_valence_band_eV": 1.31, "below_conduction_band_eV": 0.0}]}, "ground_state": {"method": "r²SCAN", "program": "our DFT code", "energy_above_hull_meV_per_atom": 15, "magnetic_order": "none"}, "notes_on_the_results": {"notes": ["VASP then ran HSE06 on four of the defect's structures and on the perfect cell, with the atoms held. Those are the states that were stable in r²SCAN or might become so, and the hybrid hasn't tested any other charge. The valence-band top is the perfect cell's highest level, moved by r²SCAN's step from its k-point to the true top, and the gap of 1.3 eV is HSE06's by our DFT code.", "As the Fermi level rises through the gap, the defect's charge goes from +2 to 0, then −1. (+2/0) lies 0.52 eV above the valence-band top and 0.79 eV below the conduction-band bottom. It takes more than one electron at once (negative U), and there the charge +1 lies 0.25 eV higher. (0/−1) lies 1.31 eV above the valence-band top and 0.00 eV below the conduction-band bottom.", "Counting from the valence-band top, the study from r²SCAN's energies, in the same gap, has (+2/+1) at 0.41 eV; (+1/0) at 0.71 eV.", "At a charge of −1, with one unpaired electron and 63% of the atoms' spin on one C and two Ag, it has 1 Ge at 1.89 Å and 3 Ag at 2.06 to 2.12 Å, where O had 1 Ge at 1.75 Å and 3 Ag at 2.19 to 2.31 Å. At a charge of 0, with two unpaired electrons and 45% of the atoms' spin on one C and one Ag, it has 1 Ge at 1.91 Å and 3 Ag at 2.09 Å, where O had 1 Ge at 1.75 Å and 3 Ag at 2.19 to 2.31 Å. At a charge of +2, it has 1 O at 1.16 Å and 2 Ag at 2.08 to 2.26 Å, where O had 1 Ge at 1.75 Å and 3 Ag at 2.19 to 2.31 Å (of which 1 Ag is now 3.67 Å away and 1 Ge is now 2.93 Å away), and lies 1.3 Å off the site, and one Ge atom has moved 1.4 Å off its site.", "At a charge of +2, HSE06 leaves a force of 1.1 eV/Å, net of any in the perfect cell, on an atom, so that state might gain up to some tenths of an eV by relaxing.", "The level (0/−1) lies so near the conduction-band bottom that the charge −1 may not be stable."]}, "run_times": {"this_property": ["Our DFT code, r²SCAN single point (24 atoms, 36 k-points): 24 s on 4 vCPUs (AMD EPYC).", "Our DFT code, HSE06 single point with band energies (24 atoms, 64 k-points, bands at 1 k-point): 2.7 min on 32 vCPUs (AMD EPYC).", "Our DFT code, r²SCAN single point with band energies (24 atoms, 64 k-points, bands at 4 k-points): 1.7 min on 4 vCPUs (Intel Xeon).", "Our DFT code, r²SCAN DFPT permittivity and Born charges with their ground state (24 atoms, 30 k-points): 5.7 min on 16 vCPUs (AMD EPYC).", "Our DFT code, r²SCAN DFPT Γ-point phonons with their ground state (24 atoms, 30 k-points): 79 min on 16 vCPUs (AMD EPYC).", "pydefect, finite-size charge corrections, 19 runs: 1 to 3 s each on 4 vCPUs (AMD EPYC), summing to 37 s.", "Its runs, timed or not, include those on the perfect crystal, and the semilocal search for the defect's structures."]}}